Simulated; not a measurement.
{"formula": "Zn3In2S6", "space_group": "P3m1", "property": "electronic permittivity and Born charges", "method": {"name": "HSE06 perturbation theory, with the ions held, on the structure from r²SCAN+rVV10", "program": "dft", "known_error": "In our tests of HSE06 on 19 crystals without moments, the electronic permittivity was typically 2% from the measured one, and at worst 35% too low."}, "notes": ["The structure's stability wasn't tested in HSE06."], "caution": "Some of these results are doubtful; see the notes after them.", "structure": {"cell": {"a": 3.859, "c": 18.157}, "sites": [["Zn", "1a", 0, 0, 0], ["Zn", "1a", 0, 0, 0.4221], ["Zn", "1b", "1/3", "2/3", 0.5892], ["In", "1b", "1/3", "2/3", 0.1845], ["In", "1c", "2/3", "1/3", 0.7957], ["S", "1a", 0, 0, 0.2401], ["S", "1a", 0, 0, 0.556], ["S", "1a", 0, 0, 0.8764], ["S", "1b", "1/3", "2/3", 0.0461], ["S", "1b", "1/3", "2/3", 0.3847], ["S", "1b", "1/3", "2/3", 0.7232]], "relaxed_in": "r²SCAN+rVV10", "starting_structure": "a calculated one from the Materials Project"}, "values": {"electronic_permittivity": null, "refractive_index": null, "principal_refractive_indices": null, "birefringence": null, "reflectance_below_the_gap": null, "electronic_polarisability_Å3_per_formula_unit": null, "electronic_permittivity_tensor": null, "born_charges_e": null}, "ground_state": {"method": "r²SCAN+rVV10", "program": "dft", "energy_above_hull_meV_per_atom": 78, "magnetic_order": "none"}, "notes_on_the_results": {"notes": ["The numbers that follow are only as calculated, and are too unsure to count as results. The response to a field didn't converge with the k-points of our usual mesh, and no finer one was run.", "Electronic permittivity ε∞, with the ions held: 6.02 in the plane of a and b and 6.50 along c, with a mean of 6.18. Well below the gap and above the vibrations, the mean gives a refractive index of 2.486, and the birefringence is 0.096, with the higher index for a field along c.", "Born charges in e, as means over directions, with their range over an element's sites: Zn +2.08 to +2.17, In +2.79 to +3.54, S −2.34 to −1.34.", "Where the gap without exact exchange is narrow or closed, as it is here, HSE06's electronic permittivity can be far off.", "The remaining notes are on the crystal's structure and ground state.", "In r²SCAN+rVV10, a gap as narrow as this crystal's is often half the real one, or less."]}, "run_times": {"this_property": ["HSE06 single point (11 atoms, 36 k-points): 17 s on 16 vCPUs (AMD EPYC).", "HSE06 DFPT permittivity and Born charges with their ground state (11 atoms, 36 k-points): 6.2 min on 16 vCPUs (AMD EPYC).", "Together these used 1.7 vCPU-hours."]}}